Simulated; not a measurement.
{"formula": "BaYAgSe3", "space_group": "Cmcm", "property": "large polarons", "method": {"name": "r²SCAN+rVV10, by Fröhlich's model and Feynman's solution of it, from the band masses, the Born charges and the vibrations at Γ, with the response to a field in r²SCAN", "program": "dft", "known_error": "In our tests on six simple semiconductors and halides, the electrons' coupling lay within 20% of the value that follows from measurements in five (listed by Devreese, arXiv:cond-mat/0004497) and was half of it in CuCl (whose measured phonon we took from memory), and holes, edges of d or f bands and compounds of Pb, Bi or Po weren't tested."}, "notes": ["Spin–orbit coupling is left out. Where the edge is made of the p, d or f levels of Se, it can change a mass severalfold, and the other values change with the mass.", "Masses are in electron masses, at the polar phonons' energy from each band edge, and α is the Fröhlich coupling. The model leaves out short-range forces, which can trap a carrier whatever its α.", "Here k is in the reciprocal vectors of the cell that is given.", "The remaining notes are on the crystal's structure and ground state.", "r²SCAN+rVV10 puts Cu's and Ag's filled d levels too high, so such a compound's gap is typically 0.6 to 1.1 eV too narrow, and can close."], "values": {"electron_frohlich_coupling": 1.77, "electron_polaron_binding_meV": 41, "electron_polaron_mass_m_e": 0.95, "hole_frohlich_coupling": 1.57, "hole_polaron_binding_meV": 37, "hole_polaron_mass_m_e": 0.68, "mean_longitudinal_polar_phonon_meV": 23}, "structure": {"cell": {"a": 4.252, "b": 14.1, "c": 10.679}, "sites": [["Ag", "4c", 0, 0.4683, 0.25], ["Ba", "4c", 0, 0.7504, 0.25], ["Y", "4a", 0, 0, 0], ["Se", "4c", 0, 0.0787, 0.25], ["Se", "8f", 0, 0.3629, 0.0494]], "relaxed_in": "r²SCAN+rVV10", "starting_structure": "a measured one from the Crystallography Open Database"}, "ground_state": {"method": "r²SCAN+rVV10", "program": "dft", "energy_above_hull_meV_per_atom": 0, "magnetic_order": "none"}, "notes_on_the_results": {"notes": ["ε∞ is 6.58 and ε₀ is 15.1, and 1/ε∞ − 1/ε₀, as a mean over directions, is 0.0856. The longitudinal polar modes that screen most lie between 15 and 26 meV.", "Electrons, at the zone-boundary point k = (0, 1, 0): the conductivity mass is 0.66, and α uses ⟨√m⟩² = 0.71. Summed over the polar modes, α is 1.77, and with a mean phonon of 23 meV the length √(ħ/2mω) is 15.4 Å. The polaron is bound by 41.5 meV, and its mass is 0.95.", "Holes, at Γ: the conductivity mass is 0.47, and α uses ⟨√m⟩² = 0.55. Summed over the polar modes, α is 1.57, and with a mean phonon of 23 meV the length √(ħ/2mω) is 17.4 Å. The polaron is bound by 36.6 meV, and its mass is 0.68. With the band's anisotropy, the coupling is taken to add to the polaron's mass as α = 1.94 would in a round band. By direction and band, the masses run from about 0.21 to 0.99 or more, so one mass stands for them only roughly."]}, "run_times": {"this_property": ["r²SCAN+rVV10 finite-difference Γ-point phonons with their ground state (12 atoms, 81 k-points): 7.5 min on 16 vCPUs (Intel Xeon).", "r²SCAN DFPT permittivity and Born charges with their ground state (12 atoms, 81 k-points, 768-point k-mesh for the field's response in a reduced basis): 7.2 min on 16 vCPUs (AMD EPYC).", "r²SCAN+rVV10 single point with band energies, 2 runs (12 atoms, 48 k-points, bands at 56 k-points): 10 to 31 s each on 16 vCPUs.", "Together these used 4.1 vCPU-hours."]}}